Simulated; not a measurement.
{"series": "Core levels after adsorption of C2H4 on monoclinic HfO₂(001)", "what_changes": "how the surface is ended", "about": "These values are gathered from the members' own records, and the series may have further members that aren't given here. A pair of members is compared in the methods that have both. The methods disagree on it if two put it in opposite orders, each by more than any stated margin, and it's otherwise too close to tell if one is within that margin. Signs are counted likewise. A percentage is null where the mean size is within the margin. Agreement between methods doesn't show that they're right.", "quantities": [{"quantity": "C 1s binding energy from the clean face's vacuum level, in eV", "methods_and_checks": ["Plane-wave PAW DFT in VASP 6.6.1, as the difference of total energies with and without a core hole, corrected on a surface for the hole's periodic images. Each functional takes the same structure, which r²SCAN+rVV10 in our DFT code relaxed, mostly from a learned potential's proposal. Each element's binding energies are tied to one measured line, so the functionals' agreement on their size shows little, and it's their changes between members that test them. The runs have a frozen core, and on our test molecules r²SCAN's 2p shifts of Al, Si, P and S were on average 6 to 7% larger than all-electron PySCF's, by up to 0.6 eV, and some metals' were off by as large a share or more. A small shift whose initial- and final-state parts nearly cancel can be off by a larger one. A member with unlike atoms of an element gives the sort that its note names. Unless the quantity names an element, that atom can be of another element from one member to the next, as the one that binds comes first. Outside metals each face has its own zero, its vacuum level, so a change of binding energy between faces includes that of their potentials, and spectra wouldn't show it as it stands. Members can differ in their site and coverage, and their own records have the known errors."], "members": [{"member": "bare monoclinic HfO₂(001)", "note": "1s of C in C2H4, bonded to 2 H and C, and to Hf of the surface; its sort is unchecked against measurements", "r²SCAN": 288.71, "HSE06": 288.78, "PBEsol": 288.82}, {"member": "fluorinated monoclinic HfO₂(001), with 7.6 bridging F per nm²", "note": "1s of C in C2H4, bonded to 2 H and C, and to Hf of the surface; its sort is unchecked against measurements", "r²SCAN": 290.56, "HSE06": 290.63, "PBEsol": 290.56}], "agreement": {"margin": 0.1, "all methods": {"on_each_member's_sign": {"agree": 2, "disagree": 0}, "on_each_pair's_order": {"agree": 1, "disagree": 0}}, "HSE06 against r²SCAN": {"on_each_member's_sign": {"agree": 2, "disagree": 0}, "on_each_pair's_order": {"agree": 1, "disagree": 0}, "mean_difference": 0.07, "mean_absolute_difference_as_percent_of_the_mean_size": 0.0, "mean_absolute_difference_in_changes_between_members_as_percent_of_their_mean_size": 0.0}, "PBEsol against r²SCAN": {"on_each_member's_sign": {"agree": 2, "disagree": 0}, "on_each_pair's_order": {"agree": 1, "disagree": 0}, "mean_difference": 0.055, "mean_absolute_difference_as_percent_of_the_mean_size": 0.0, "mean_absolute_difference_in_changes_between_members_as_percent_of_their_mean_size": 5.9}}}, {"quantity": "shift from free C2H4's C bonded to 2 H and C, in eV", "methods_and_checks": ["Plane-wave PAW DFT in VASP 6.6.1, as the difference of total energies with and without a core hole, corrected on a surface for the hole's periodic images. Each functional takes the same structure, which r²SCAN+rVV10 in our DFT code relaxed, mostly from a learned potential's proposal. Each element's binding energies are tied to one measured line, so the functionals' agreement on their size shows little, and it's their changes between members that test them. The runs have a frozen core, and on our test molecules r²SCAN's 2p shifts of Al, Si, P and S were on average 6 to 7% larger than all-electron PySCF's, by up to 0.6 eV, and some metals' were off by as large a share or more. A small shift whose initial- and final-state parts nearly cancel can be off by a larger one. A member with unlike atoms of an element gives the sort that its note names. Unless the quantity names an element, that atom can be of another element from one member to the next, as the one that binds comes first. Outside metals each face has its own zero, its vacuum level, so a change of binding energy between faces includes that of their potentials, and spectra wouldn't show it as it stands. Members can differ in their site and coverage, and their own records have the known errors."], "members": [{"member": "bare monoclinic HfO₂(001)", "note": "1s of C in C2H4, bonded to 2 H and C, and to Hf of the surface; counted from free C2H4's C bonded to 2 H and C; its sort is unchecked against measurements", "r²SCAN": -2.13, "HSE06": -2.07, "PBEsol": -2.11}, {"member": "fluorinated monoclinic HfO₂(001), with 7.6 bridging F per nm²", "note": "1s of C in C2H4, bonded to 2 H and C, and to Hf of the surface; counted from free C2H4's C bonded to 2 H and C; its sort is unchecked against measurements", "r²SCAN": -0.28, "HSE06": -0.22, "PBEsol": -0.37}], "agreement": {"margin": 0.1, "all methods": {"on_each_member's_sign": {"agree": 2, "disagree": 0}, "on_each_pair's_order": {"agree": 1, "disagree": 0}}, "HSE06 against r²SCAN": {"on_each_member's_sign": {"agree": 2, "disagree": 0}, "on_each_pair's_order": {"agree": 1, "disagree": 0}, "mean_difference": 0.06, "mean_absolute_difference_as_percent_of_the_mean_size": 5.0, "mean_absolute_difference_in_changes_between_members_as_percent_of_their_mean_size": 0.0}, "PBEsol against r²SCAN": {"on_each_member's_sign": {"agree": 2, "disagree": 0}, "on_each_pair's_order": {"agree": 1, "disagree": 0}, "mean_difference": -0.035, "mean_absolute_difference_as_percent_of_the_mean_size": 4.6, "mean_absolute_difference_in_changes_between_members_as_percent_of_their_mean_size": 5.9}}}, {"quantity": "shift from the substrate's own line, of a surface atom that the species has changed, in eV", "methods_and_checks": ["Plane-wave PAW DFT in VASP 6.6.1, as the difference of total energies with and without a core hole, corrected on a surface for the hole's periodic images. Each functional takes the same structure, which r²SCAN+rVV10 in our DFT code relaxed, mostly from a learned potential's proposal. Each element's binding energies are tied to one measured line, so the functionals' agreement on their size shows little, and it's their changes between members that test them. The runs have a frozen core, and on our test molecules r²SCAN's 2p shifts of Al, Si, P and S were on average 6 to 7% larger than all-electron PySCF's, by up to 0.6 eV, and some metals' were off by as large a share or more. A small shift whose initial- and final-state parts nearly cancel can be off by a larger one. A member with unlike atoms of an element gives the sort that its note names. Unless the quantity names an element, that atom can be of another element from one member to the next, as the one that binds comes first. Outside metals each face has its own zero, its vacuum level, so a change of binding energy between faces includes that of their potentials, and spectra wouldn't show it as it stands. Members can differ in their site and coverage, and their own records have the known errors."], "members": [{"member": "bare monoclinic HfO₂(001)", "note": "4f7/2 of surface Hf bonded to 4 O, and to C of the species; its sort is unchecked against measurements", "r²SCAN": -0.32, "HSE06": -0.34, "PBEsol": -0.25}, {"member": "fluorinated monoclinic HfO₂(001), with 7.6 bridging F per nm²", "note": "4f7/2 of surface Hf bonded to 4 O and 2 F, and to C of the species; its sort is unchecked against measurements", "r²SCAN": 0.17, "HSE06": 0.17, "PBEsol": 0.19}], "agreement": {"margin": 0.1, "all methods": {"on_each_member's_sign": {"agree": 2, "disagree": 0}, "on_each_pair's_order": {"agree": 1, "disagree": 0}}, "HSE06 against r²SCAN": {"on_each_member's_sign": {"agree": 2, "disagree": 0}, "on_each_pair's_order": {"agree": 1, "disagree": 0}, "mean_difference": -0.01, "mean_absolute_difference_as_percent_of_the_mean_size": 4.1, "mean_absolute_difference_in_changes_between_members_as_percent_of_their_mean_size": 4.1}, "PBEsol against r²SCAN": {"on_each_member's_sign": {"agree": 2, "disagree": 0}, "on_each_pair's_order": {"agree": 1, "disagree": 0}, "mean_difference": 0.045, "mean_absolute_difference_as_percent_of_the_mean_size": 18.4, "mean_absolute_difference_in_changes_between_members_as_percent_of_their_mean_size": 10.2}}}]}